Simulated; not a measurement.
{"formula": "Mn2Pd8Te", "space_group": "Immm", "property": "orbital make-up of the electronic states", "method": {"name": "r²SCAN, with Löwdin's projections of the states", "program": "our DFT code", "known_error": "In our tests on 61 crystals, our DFT code and VASP agreed within 0.05 eV on a centre and 1 point on a share nine times in ten, but another choice of orbitals often changes a share by 10 to 60% of itself, and typically moves a centre by 0.1 eV, or by 0.3 for an early metal's d and 0.7 for a metal's p."}, "notes": ["Our DFT code projects the states on free atoms' orbitals, made orthogonal by Löwdin's method, and our own script averages over energy, so counts and shares are approximate.", "A shell's centre is the mean energy of the middle 80% of its filled states, over all its element's atoms, and its marks are the means around their 10% and 90% points. Its count includes its share of the bonds, so a formally empty shell has one too.", "Energies are from the Fermi level, and states are counted down to −12 eV, or −17 for Te 5s and Te 5p. A shell may have gaps between its marks, so its centre is a mean and needn't be a level. Weight in a distant band can pull a mark far out, and the centre too.", "Densities of states are of both spins, and are converged to about 5%, except beside narrow peaks and in dips. Those at the Fermi level are averaged over about 0.1 eV, so beside a steep edge they take in its tail.", "The rest of the states lies in shells that aren't named, such as most elements' outer s, or in no orbital, as between the atoms. Most metals' empty p shells aren't projected on, so their neighbours' counts and shares take in part of that weight.", "These states are calculated without spin–orbit coupling, which would split Te 5p.", "The remaining notes are on the crystal's structure and ground state.", "r²SCAN can give a metal moments that are too large, or that the real one lacks, and can choose the wrong order."], "values": {"filled_shells": {"Mn 3d": {"electrons_per_atom": 5.4, "centre_eV": -3.1, "lower_mark_eV": -4.6, "upper_mark_eV": -1.3}, "Pd 4d": {"electrons_per_atom": 9.4, "centre_eV": -2.8, "lower_mark_eV": -4.7, "upper_mark_eV": -1.1}, "Te 5s": {"electrons_per_atom": 1.6, "centre_eV": -13.06, "lower_mark_eV": -13.6, "upper_mark_eV": -5.6}, "Te 5p": {"electrons_per_atom": 3.9, "centre_eV": -5.44, "lower_mark_eV": -6.8, "upper_mark_eV": -1.0}}, "states_at_the_fermi_level_per_eV_per_atom": 0.36, "mean_states_per_eV_per_atom_in_ranges_from_the_fermi_level": {"−1.5 to 0 eV": 1.11, "−0.3 to 0 eV": 0.36, "0 to 0.3 eV": 0.38, "0 to 1.5 eV": 0.34}, "shares_at_the_fermi_level_percent": {"Pd 4d": 53, "Te 5p": 14, "Mn 3d": 7, "Te 5s": 1, "the rest": 25}, "states_at_the_fermi_level_per_eV_per_atom_of_its_element": {"Mn 3d": 0.13, "Pd 4d": 0.26, "Te 5s": 0.042, "Te 5p": 0.55}}, "structure": {"cell": {"a": 4.511, "b": 5.757, "c": 13.748}, "sites": [["Mn", "4i", 0, 0, 0.1863], ["Pd", "4g", 0, 0.2379, 0], ["Pd", "4j", 0.5, 0, 0.3186], ["Pd", "8l", 0, 0.2637, 0.3519], ["Te", "2c", 0.5, 0.5, 0]], "relaxed_in": "r²SCAN", "starting_structure": "a calculated one from the Alexandria database"}, "ground_state": {"method": "r²SCAN", "program": "our DFT code", "energy_above_hull_meV_per_atom": 72, "magnetic_order": "antiferromagnetic"}, "notes_on_the_results": {"notes": ["Within 1.5 eV of the Fermi level the density of states, per eV and atom and averaged over about 0.1 eV, is highest (1.96) at −1.30 eV. Within 1.5 eV of the Fermi level it is lowest (0.21) at +0.85 eV."]}, "run_times": {"this_property": ["Our DFT code, r²SCAN single point with density of states (22 atoms, 8×8×8 k-mesh, 15×15×15 k-mesh for the density of states, spin-polarised): 16 min on 16 vCPUs (Intel Xeon)."]}}